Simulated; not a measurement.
{"formula": "NbCo3Ga2", "space_group": "P4/mmm", "property": "orbital make-up of the electronic states", "method": {"name": "r²SCAN, with Löwdin's projections of the states", "program": "our DFT code", "known_error": "In our tests on 61 crystals, our DFT code and VASP agreed within 0.05 eV on a centre and 1 point on a share nine times in ten, but another choice of orbitals often changes a share by 10 to 60% of itself, and typically moves a centre by 0.1 eV, or by 0.3 for an early metal's d and 0.7 for a metal's p."}, "notes": ["Our DFT code projects the states on free atoms' orbitals, made orthogonal by Löwdin's method, and our own script averages over energy, so counts and shares are approximate.", "A shell's centre is the mean energy of the middle 80% of its filled states, over all its element's atoms, and its marks are the means around their 10% and 90% points. Its count includes its share of the bonds, so a formally empty shell has one too.", "Energies are from the Fermi level, and states are counted down to −12 eV, or −17 for Nb 4d, Ga 4s and Ga 4p. A shell may have gaps between its marks, so its centre is a mean and needn't be a level. Weight in a distant band can pull a mark far out, and the centre too.", "Densities of states are of both spins, and are converged to about 5%, except beside narrow peaks and in dips. Those at the Fermi level are averaged over about 0.1 eV, so beside a steep edge they take in its tail.", "The rest of the states lies in shells that aren't named, such as most elements' outer s, or in no orbital, as between the atoms. Most metals' empty p shells aren't projected on, so their neighbours' counts and shares take in part of that weight.", "The remaining notes are on the crystal's structure and ground state.", "r²SCAN puts the magnetic metals Cr, Fe and Co too low in energy beside many of their compounds, so one that has been made can seem unstable, most of all where that element is among its competing phases.", "r²SCAN can give a metal moments that are too large, or that the real one lacks, and can choose the wrong order."], "values": {"filled_shells": {"Nb 4d": {"electrons_per_atom": 4.3, "centre_eV": -2.53, "lower_mark_eV": -4.5, "upper_mark_eV": -0.6}, "Co 3d": {"electrons_per_atom": 7.9, "centre_eV": -2.2, "lower_mark_eV": -4.0, "upper_mark_eV": -0.9}, "Ga 4s": {"electrons_per_atom": 1.1, "centre_eV": -7.68, "lower_mark_eV": -10.7, "upper_mark_eV": -3.7}, "Ga 4p": {"electrons_per_atom": 2.4, "centre_eV": -4.44, "lower_mark_eV": -8.8, "upper_mark_eV": -1.4}}, "states_at_the_fermi_level_per_eV_per_atom": 0.4, "mean_states_per_eV_per_atom_in_ranges_from_the_fermi_level": {"−1.5 to 0 eV": 1.08, "−0.3 to 0 eV": 0.46, "0 to 0.3 eV": 0.42, "0 to 1.5 eV": 0.63}, "shares_at_the_fermi_level_percent": {"Co 3d": 55, "Nb 4d": 28, "Ga 4p": 9, "Ga 4s": 1, "the rest": 6}, "states_at_the_fermi_level_per_eV_per_atom_of_its_element": {"Nb 4d": 0.68, "Co 3d": 0.44, "Ga 4s": 0.014, "Ga 4p": 0.11}}, "structure": {"cell": {"a": 2.852, "c": 9.355}, "sites": [["Nb", "1a", 0, 0, 0], ["Co", "1d", 0.5, 0.5, 0.5], ["Co", "2h", 0.5, 0.5, 0.1877], ["Ga", "2g", 0, 0, 0.3431]], "relaxed_in": "r²SCAN", "starting_structure": "a guess, made by putting other elements into a known structure and scaling its cell"}, "ground_state": {"method": "r²SCAN", "program": "our DFT code", "energy_above_hull_meV_per_atom": 114, "magnetic_order": "antiferromagnetic"}, "notes_on_the_results": {"notes": ["Within 1.5 eV of the Fermi level the density of states, per eV and atom and averaged over about 0.1 eV, is highest (2.12) at −1.40 eV. It stays above half of that from −2.73 to −0.83 eV, which reaches beyond those 1.5 eV. Within 1.5 eV of the Fermi level it is lowest (0.40) at the Fermi level."]}, "run_times": {"this_property": ["Our DFT code, r²SCAN single point with density of states (12 atoms, 9×9×9 k-mesh, 17×17×17 k-mesh for the density of states, spin-polarised): 53 s on 16 vCPUs (AMD EPYC)."]}}